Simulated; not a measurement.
{"formula": "C14H18Fe", "space_group": "P-1", "property": "band gap", "method": {"name": "HSE06, without phonons or spin–orbit coupling", "program": "dft", "known_error": "In our tests on 44 magnetic insulators of 3d metals, HSE06 missed the measured gap, mostly an edge of absorption, by 0.7 eV on average, and was usually too wide."}, "notes": ["The least direct gap is taken within one spin.", "HSE06 can open a false gap in a magnetic chalcogenide, pnictide or intermetallic compound of V, Cr, Fe, Co or Ni that is really a metal, or make a real gap far too wide: in one of our tests three times the measured one.", "Coordinates of k are in the reciprocal axes of the conventional cell.", "The remaining notes are on the crystal's structure and ground state.", "r²SCAN+rVV10 can choose the wrong magnetic order, or give one to a crystal that really has none."], "caution": "The crystal's structure or ground state is in some doubt; see the notes after the results.", "values": {"band_gap_eV": 2.5, "gap_type": "between opposite spins", "valence_top_at": "Γ", "conduction_bottom_at": "zone-boundary point k = (0.5, 0, 0.5)", "least_direct_gap_eV": 2.87, "least_direct_gap_at": "Γ"}, "structure": {"cell": {"a": 7.322, "b": 8.674, "c": 9.711, "alpha": 64.98, "beta": 76.72, "gamma": 75.72}, "sites": [["Fe", "2i", 0.0271, 0.0765, 0.369], ["C", "2i", 0.1804, 0.6882, 0.9218], ["C", "2i", 0.193, 0.5441, 0.6645], ["C", "2i", 0.1914, 0.792, 0.7533], ["C", "2i", 0.1962, 0.7258, 0.6382], ["C", "2i", 0.2068, 0.9729, 0.6784], ["C", "2i", 0.2109, 0.0898, 0.754], ["C", "2i", 0.2405, 0.8619, 0.49], ["C", "2i", 0.2473, 0.0132, 0.5147], ["C", "2i", 0.2605, 0.9075, 0.3261], ["C", "2i", 0.2719, 0.1541, 0.3664], ["C", "2i", 0.2747, 0.7872, 0.2494], ["C", "2i", 0.2941, 0.0838, 0.2516], ["C", "2i", 0.3, 0.33, 0.3387], ["C", "2i", 0.3526, 0.1749, 0.0838], ["H", "2i", 0.1061, 0.5801, 0.9561], ["H", "2i", 0.1037, 0.7656, 0.9881], ["H", "2i", 0.1362, 0.4708, 0.7829], ["H", "2i", 0.1044, 0.539, 0.5904], ["H", "2i", 0.147, 0.0403, 0.8744], ["H", "2i", 0.1315, 0.2187, 0.6985], ["H", "2i", 0.1843, 0.6894, 0.3159], ["H", "2i", 0.2203, 0.3699, 0.4313], ["H", "2i", 0.2303, 0.8565, 0.1358], ["H", "2i", 0.2518, 0.4265, 0.2315], ["H", "2i", 0.2878, 0.1357, 0.0156], ["H", "2i", 0.312, 0.3147, 0.0478], ["H", "2i", 0.3226, 0.6349, 0.9567], ["H", "2i", 0.336, 0.4756, 0.6399], ["H", "2i", 0.357, 0.1043, 0.7494], ["H", "2i", 0.4205, 0.7187, 0.2342], ["H", "2i", 0.4502, 0.3337, 0.3327], ["H", "2i", 0.5071, 0.147, 0.0532]], "relaxed_in": "r²SCAN+rVV10", "starting_structure": "a measured one from the Crystallography Open Database"}, "ground_state": {"method": "r²SCAN+rVV10", "program": "dft", "energy_above_hull_meV_per_atom": 126, "band_gap_eV": 1.47, "magnetic_order": "ferromagnetic", "kind_of_order_is_decided_in_this_method": false}, "notes_on_the_results": {"notes": ["The valence top is in the minority spin, and the conduction bottom in the other.", "The remaining notes are on the crystal's structure and ground state.", "Its volume ends 5% smaller than in the measured structure from which it began. The calculation leaves out thermal and zero-point expansion.", "The magnetic order is undecided, since the lowest states are too close to rank with confidence."]}, "run_times": {"this_property": ["HSE06 single point with band energies (66 atoms, 18 k-points, bands at 6 k-points, spin-polarised): 60 s on 32 vCPUs (Intel Xeon)."]}}